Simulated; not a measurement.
{"formula": "AgCuRuF6", "space_group": "P4_2nm", "property": "band gap and magnetic moments under pressure", "method": {"name": "r²SCAN, from cells of slightly less and more volume with the shape and atoms relaxed, at 0 K", "program": "dft", "known_error": "In our tests of r²SCAN on nine mostly stiff crystals without moments, the gap's dE/d ln V was on average 1.0 eV from the measured one and its dE/dP 7 meV per GPa, though a soft crystal's error per GPa can be many times that, and those tests say nothing of a magnet's slopes."}, "notes": ["The remaining notes are on the crystal's structure and ground state.", "r²SCAN can choose the wrong magnetic order, or give one to a crystal that really has none."], "caution": "Some of these results are doubtful; see the notes after them.", "structure": {"cell": {"a": 4.929, "c": 10.079}, "sites": [["Ag", "2a", 0, 0, 0], ["Cu", "2a", 0, 0, 0.3296], ["Ru", "2a", 0, 0, 0.6713], ["F", "4c", 0.1754, 0.1754, 0.518], ["F", "4c", 0.2098, 0.2098, 0.8115], ["F", "4c", 0.2239, 0.2239, 0.1788]], "relaxed_in": "r²SCAN", "starting_structure": "a calculated one from the Alexandria database"}, "values": {"gap_slope_with_pressure_meV_per_GPa": null, "gap_slope_with_log_volume_eV": null, "least_direct_gap_slope_with_log_volume_eV": null, "log_moment_slope_with_log_volume": 0.29, "hydrostatic_bulk_modulus_GPa": 69.7}, "ground_state": {"method": "r²SCAN", "program": "dft", "energy_above_hull_meV_per_atom": 77, "band_gap_eV": 0.06, "magnetic_order": "antiferromagnetic", "kind_of_order_is_decided_in_this_method": false}, "notes_on_the_results": {"notes": ["With 1% less and more volume (steps of 0.01 in ln V), and the shape and atoms relaxed, in the same magnetic order, the pressure changes by +0.72 and −0.68 GPa, which is a bulk modulus of 69.7 GPa. Each 1% of volume changes a by 0.40% and c by 0.19%.", "The r²SCAN gap falls under 0.05 eV, which counts as none, when squeezed, so no slope is given. From the squeezed cell to the stretched one, the conduction bands begin 0.047, 0.057 and 0.062 eV above the top of the valence bands.", "The integral of the spin density's size, which is 0.23 μB per atom, changes by −0.31% when squeezed and by +0.27% when stretched, so d ln m/d ln V is 0.29.", "Its elastic constants didn't settle whether the structure is mechanically stable, and these results are for it with its symmetry kept.", "The remaining notes are on the crystal's structure and ground state.", "The magnetic order is undecided, since the lowest states are too close to rank with confidence.", "Against the structure on which the magnetic orders were first compared, the lowest one's relaxation shifts atoms by up to 0.06 Å.", "Without a U, the gap in r²SCAN of a compound with moments on an open d shell can be several times too narrow.", "The ground state leaves out spin–orbit coupling, which is strong on Ru, and can change or remove the moments, and with them the order and any gap."]}, "run_times": {"this_property": ["r²SCAN relaxation in a fixed cell, 5 runs (36 atoms, 200 k-points, spin-polarised): from 62 s (1 step) to 2.1 min (5 steps) on 16 vCPUs, summing to 8.2 min.", "r²SCAN single point with band energies, 3 runs (36 atoms, 200 k-points, spin-polarised): from 83 s (bands at 61 k-points) to 2.6 min (bands at 60 k-points) on 16 vCPUs, summing to 6.2 min.", "Together these used 3.8 vCPU-hours."]}}